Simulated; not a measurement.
{"title": "A matched pair for the selective deposition of Mo: MoCl₅, with AcOH as the inhibitor, on Mo(110) and on SiOCH", "precursor": "MoCl₅ [molybdenum pentachloride]", "inhibitor": "AcOH [acetic acid]", "co-reactant": "H₂ [hydrogen]", "series": ["Selective deposition: MoCl₅ [molybdenum pentachloride], after each inhibitor, on two surfaces. The first is bare Mo(110), and the second is methylated amorphous SiO₂ (a model of SiOCH), with 2.8 Si–CH₃ and 1.4 OH per nm²", "Selective deposition: MoCl₅ [molybdenum pentachloride], after AcOH [acetic acid], on two surfaces. The first is bare Mo(110), and the second is each member in turn"], "method": "Plane-wave PAW DFT, on periodic slabs. Learned potentials quenched any glass and proposed the poses and paths, and r²SCAN+rVV10 refined the lowest, so it gives the structures, bond lengths and charges. The other functionals' energies are single points on those structures, with hybrids only where the slab has a gap. A lower pose or path may exist, and only a few sorts of first reaction were searched. On a layer those were up to three sorts at what is left of the surface, and one attack on the inhibitor.", "known_errors": "Such calculations failed our test of whether they predict a measured selectivity. A kinetic rule, which we fixed beforehand, turned their energies into a call of growth on one surface, on the other, or with no selectivity. It was right for 22 of 50 published cases (44%), where always saying “no selectivity” is right for 25. Of the 25 selective cases it got 6 and had 3 backwards, and it called 9 of the other 25 selective. Where all the functionals agreed it was right for 19 of 38. On 24 further cases it got 11, as does that same guess. This tests the slabs, the energies and that rule together, and says nothing of any one energy's accuracy. The simpler comparisons of rates that are given here weren't tested themselves, and neither they nor the methods' agreement should be read as a forecast of whether or where a film grows. Each surface is one small, ideal patch, which is taken to stay as it is. A rate is that of the most reactive site that was found, however scarce, so a face with few such sites can seem as reactive as one with many. Steps, grain boundaries, dirt, later reactions, the precursor's decomposition in the gas and the growth of nuclei are left out, so a ratio of first steps' rates isn't a film's selectivity. This method's transition states missed our check against measurements: r²SCAN+rVV10 put 18 of 19, mostly of small molecules on silicon and metals, lower against the gas than experiments do, and was off by 0.38 eV on average (76% of their mean size, or 3.7 decades in a rate at 250 °C), and rev-vdW-DF2 by 0.30 eV (59%). A second check judged r²SCAN+rVV10's mean errors by pass marks that we fixed beforehand. Its measurements are mostly of small molecules, and its desorptions mostly of weakly bound ones, near 200 K. The 55 free-energy barriers to desorption from metals were 22% off, mostly too high, which passes, but is no better than guessing one value for all (rev-vdW-DF2 was 30% off, mostly too low, and misses). Without Au and Ag r²SCAN+rVV10's error is 32%, which would miss. The 31 on bare oxides and graphite were 18% off, which passes (rev-vdW-DF2 was 29% off, and misses). The 20 prefactors of desorption were 1.5 decades off, mostly too high, which only just passes, but is no better than guessing one value for all. The 16 free-energy barriers to a first reaction on metals were 26% off, mostly too low, which misses (rev-vdW-DF2 was 26% off, mostly too low, and misses). The 14 free-energy barriers to a layer's decomposition on metals were 51% off, mostly too high, which misses, and is no better than guessing one value for all (rev-vdW-DF2 was 50% off, and misses). The worst was four times too high, in a perfect layer that left its fragments no free site, and 3 more layers gave no value. The 10 chances that a precursor reacts at a collision were 4.2 decades off, too high in 8, which misses, and is no better than guessing one value for all (rev-vdW-DF2 was 4.0 decades off, too high in 8, and misses). About half of those references are our estimates from the dose that saturates a face, whereas the calculation is for its best site. The 12 chances that H₂ or CH₄ reacts at a collision with a metal were 1.6 decades off, too high in 12, which passes (rev-vdW-DF2 was 1.0 decades off, too high in 10, and passes). The 43 full layers' densities were 27% off, which misses. On metals the outcome was right for 42 of 43 molecules that react on heating, and 18 of 27 that leave whole, which misses. Another 5 of its slowest cases hadn't ended. No rate was checked for a precursor of Mo, Ru or Hf, on a native oxide, or for any precursor on a layer. The SiOCH slab may not be in its lowest form. ", "definitions": "Energies are electronic ones, in eV, with no zero-point term. A binding energy, a top and a reaction energy count from the surface and the molecule apart, and are negative where they lie lower. A reaction's top is its highest saddle, or what stands in for one, and its products may lie higher still. Its barrier is that top above the whole molecule's bound state, as it's given. No barrier was searched between that state and the gas or a path's start, so the desorption barrier is taken as the binding's size. A reaction's values are those of the site where its path was followed, and its product may lie lower at another. A table of the fastest reaction's rates takes each method's own fastest at each temperature. But on a layer each reaction's way in from the gas was followed too, and gives the top where it's the harder step. A layer's loss counts from the intact layer, with any co-reactant apart. It's that of one of the better-held molecules, so a weaker one may go sooner, and the last ones later. A method that has no value for it is given r²SCAN+rVV10's in the fates. Those and the uptakes are a freshly dosed layer's, before any co-reactant. A star marks what is bound to the surface, and ·H a molecule or ligand that has taken up a hydrogen.", "rates": {"about": "Rates are by transition-state theory, from each named method's energies on r²SCAN+rVV10's structures, with a value for each temperature. The spread is the range of the methods' logarithms. rev-vdW-DF2 and optB88-vdW are close kin, so their agreement shows little. Gases are ideal, with their translation, rigid rotation, symmetry number and spin. Calculated vibrations are r²SCAN+rVV10's harmonic ones, of the whole molecule and of the surface's light atoms that it engages. A small imaginary one counts as real, and any under 50 cm⁻¹ is raised to that. Vibrations from the clean face are r²SCAN+rVV10's harmonic ones for the same sort of state without the inhibitor, so they leave out any entropy that crowding takes. Estimated vibrations come from a rule of ours, which turns a gas's rigid motions into soft vibrations and is fitted to calculated ones, so their prefactors are only typical ones. On 919 calculated states, most of them outside that fit, it misses the free energy's thermal part by 12% on average (about 13-fold in a rate at 280 °C), and by far more with bulky ligands, so it's shifted to match a like calculated state where there is one. Every site is taken to cover 0.2 nm², to match the calculated one, to ignore its neighbours and to trap each molecule that strikes it while it's empty. Desorption follows from that by detailed balance. “At once” marks a constant over kT/h, about 10¹³ s⁻¹, where this theory fails and no spread is given. A reaction's rate is how fast an unreacted site is converted for good, if that were its only reaction. A product can fall back until its by-product leaves, or until a further step uses it up, which is assumed to take a second. Only the time that a site spends unreacted is counted, so a rate can exceed that step's. A reaction with no barrier, whose product lies below the bound molecule, is taken straight from the gas, with no wait as that molecule, so its rate is an upper limit. A layer's group that leaves as a molecule counts as lost only once it's in the gas. An H atom that splits off an arriving molecule on a metal is assumed not to return. The rate includes the wait for a molecule, so it can't exceed the collisions, and methods that all reach that limit may still differ on the barrier. Tunnelling, other conformers and a weakly bound molecule's free gliding are left out, so the spread isn't the whole error. These are single steps on an ideal face, and not rates of growth.", "celsius": [250, 400, 550], "pressures_Pa": {"inhibitor": 100, "co-reactant": 100}}, "surfaces": {"Mo(110)": {"is": "bare Mo(110)", "work_function_eV": {"r²SCAN+rVV10": 4.74}}, "SiOCH": {"is": "methylated amorphous SiO₂ (a model of SiOCH), with 2.8 Si–CH₃ and 1.4 OH per nm²", "note": "This is one patch of 1.5 nm² of one glass, whose sites differ from each other and from other patches'. It has strained small rings, and hollows about 5 Å deep. Its methyls are all on top, where a real low-k film also has them inside, and often pores.", "slab's_band_edges_from_the_vacuum_eV": {"r²SCAN+rVV10": {"highest_filled": -7.73, "lowest_empty": -1.43}, "HSE06-D3(BJ)": {"highest_filled": -8.57, "lowest_empty": -1.24}}}}, "precursor_on_the_clean_surfaces": {"Mo(110)": {"cell": "1.12 nm², 64 atoms before the gas, 3×3 k-points and 510 eV", "doubts": ["Some of these results are doubtful; see the notes after them."], "whole_molecule": {"held_by": "4 bonds between its Mo and the face's Mo and 8 bonds between its Cl and the face's Mo", "shortest_distances_Å": {"its Mo to the face's Mo": 2.58, "its Cl to the face's Mo": 2.41}, "its_most_stretched_bond": "Mo–Cl, by 16%", "bader_charge_of_the_bound_molecule_e": -1.8, "binding_energy_eV": {"r²SCAN+rVV10": -6.78, "rev-vdW-DF2": -6.31, "optB88-vdW": -6.23, "spread": "0.55 eV (8%)"}, "vibrations": "calculated", "desorption": {"log10_prefactor_per_second_at_400_C": 17.4, "log10_rate_constant_per_second": {"r²SCAN+rVV10": [-46.6, -32.3, -23.3], "rev-vdW-DF2": [-42.0, -28.8, -20.4], "optB88-vdW": [-41.3, -28.2, -19.9], "spread": [5.3, 4.1, 3.4]}}}, "fastest_reaction_by_r²SCAN+rVV10_at_400_C": {"equation": "MoCl₅ → MoCl₄* + Cl*", "doubts": ["Some of these results are doubtful; see the notes after them."], "sort": "scission of its Mo–Cl bond", "bader_charge_of_the_gas's_atoms_at_its_end_e": -2.19, "reaction_energy_eV": {"r²SCAN+rVV10": -7.56, "rev-vdW-DF2": -6.98, "optB88-vdW": -6.85, "spread": "0.71 eV (9%)"}, "vibrations": "calculated", "notes_on_the_results": {"doubts": ["No barrier was found on the path to its product, so its rate is an upper limit."]}}, "notes_on_the_results": {"doubts": ["The search for poses also met a reacted state (MoCl₅ → MoCl₃* + Cl* + Cl*) at about -7.7 eV in r²SCAN+rVV10, below the bound molecule and every product on the surface that is given. No path to it is given, so the molecule may be held more firmly than these values and rates suggest."]}}, "SiOCH": {"cell": "1.45 nm², 109 atoms before the gas, 1×1 k-points and 540 eV", "whole_molecule": {"held_by": "1 bond between its Mo and the face's O and 1 hydrogen bond between its Cl and the face's H", "shortest_distances_Å": {"its Mo to the face's O": 2.27, "its Cl to the face's H": 2.47}, "its_most_stretched_bond": "Mo–Cl, by 5%", "bader_charge_of_the_bound_molecule_e": -0.06, "binding_energy_eV": {"r²SCAN+rVV10": -0.8, "rev-vdW-DF2": -0.65, "optB88-vdW": -0.86, "HSE06-D3(BJ)": -0.87, "spread": "0.22 eV (27%)"}, "vibrations": "calculated", "desorption": {"log10_prefactor_per_second_at_400_C": 17.2, "log10_rate_constant_per_second": {"r²SCAN+rVV10": [10.8, 12.3, 13.1], "rev-vdW-DF2": [12.3, "at once", "at once"], "optB88-vdW": [10.3, 11.8, 12.8], "HSE06-D3(BJ)": [10.1, 11.7, 12.7], "spread": [2.2, null, null]}}}, "fastest_reaction_by_r²SCAN+rVV10_at_400_C": {"equation": "O–H* + MoCl₅ → O–MoCl₄* + HCl", "sort": "exchange of its Cl with the face's O–H", "lengths_at_its_top_Å": {"O–H, parting": 1.3, "H–Cl, forming": 1.47, "Mo–O, forming": 1.99}, "reaction_energy_with_the_by_product_in_the_gas_eV": {"r²SCAN+rVV10": -0.33, "rev-vdW-DF2": -0.28, "optB88-vdW": -0.42, "HSE06-D3(BJ)": -0.54, "spread": "0.26 eV (79%)"}, "desorption_barrier_of_the_by_product_eV": {"r²SCAN+rVV10": 0.28, "rev-vdW-DF2": 0.27, "optB88-vdW": 0.37, "HSE06-D3(BJ)": 0.33, "spread": "0.10 eV (36%)"}, "vibrations": "calculated", "log10_prefactor_per_second_at_400_C": 12.5}}}, "inhibitor_on_the_clean_surfaces": {"Mo(110)": {"cell": "1.12 nm², 64 atoms before the gas, 3×3 k-points and 540 eV", "doubts": ["Some of these results are doubtful; see the notes after them."], "whole_molecule": {"held_by": "1 bond between its C and the face's Mo and 4 bonds between its O and the face's Mo", "shortest_distances_Å": {"its C to the face's Mo": 2.16, "its O to the face's Mo": 2.13}, "its_most_stretched_bond": "C–O, by 20%", "bader_charge_of_the_bound_molecule_e": -1.01, "binding_energy_eV": {"r²SCAN+rVV10": -1.94, "rev-vdW-DF2": -1.69, "optB88-vdW": -1.72, "spread": "0.25 eV (13%)"}, "vibrations": "calculated", "desorption": {"log10_prefactor_per_second_at_400_C": 18.4, "log10_rate_constant_per_second": {"r²SCAN+rVV10": [0.3, 4.4, 6.9], "rev-vdW-DF2": [2.8, 6.3, 8.5], "optB88-vdW": [2.5, 6.1, 8.3], "spread": [2.5, 1.9, 1.6]}}}, "fastest_reaction_by_r²SCAN+rVV10_at_400_C": {"equation": "AcOH → C₂H₃O* + O* + H*, in which further bonds part too", "sort": "scission of its O–H bond", "lengths_at_its_top_Å": {"O–H, parting": 1.26}, "bader_charge_of_the_gas's_atoms_at_its_end_e": -2.68, "vibrations": "calculated", "log10_prefactor_per_second_at_400_C": 13.2, "notes_on_the_results": {"doubts": ["Bonds other than its own changed too, and the energies include that."]}}, "other_reactions": [{"equation": "AcOH → C₂H₃O₂* + H*, by C–H scission", "doubts": ["Some of these results are doubtful; see the notes after them."], "notes_on_the_results": {"doubts": ["Its reaction energy is that of a lower form of the product, to which no way was calculated."]}}], "notes_on_the_results": {"doubts": ["The bound molecule has a bond far longer than in the gas (C–O, by 20%), so it's only loosely called whole."]}}, "SiOCH": {"cell": "1.45 nm², 109 atoms before the gas, 1×1 k-points and 540 eV", "doubts": ["Some of these results are doubtful; see the notes after them."], "whole_molecule": {"held_by": "1 hydrogen bond between its O and the face's H and 1 hydrogen bond between its H and the face's O", "shortest_distances_Å": {"its O to the face's H": 1.76, "its H to the face's O": 1.98}, "bader_charge_of_the_bound_molecule_e": 0.01, "binding_energy_eV": {"r²SCAN+rVV10": -0.85, "rev-vdW-DF2": -0.79, "optB88-vdW": -0.95, "HSE06-D3(BJ)": -0.86, "ωB97M-V": -0.85, "spread": "0.16 eV (19%)"}, "vibrations": "calculated", "desorption": {"log10_prefactor_per_second_at_400_C": 16.9, "log10_rate_constant_per_second": {"r²SCAN+rVV10": [9.9, 11.5, 12.5], "rev-vdW-DF2": [10.5, 11.9, 12.8], "optB88-vdW": [8.9, 10.7, 11.8], "HSE06-D3(BJ)": [9.9, 11.4, 12.4], "ωB97M-V": [9.9, 11.5, 12.5], "spread": [1.6, 1.2, 1.0]}}}, "fastest_reaction_by_r²SCAN+rVV10_at_400_C": {"equation": "OH* + AcOH → OAc* + H₂O", "sort": "condensation of its O–H with the face's O–H group", "lengths_at_its_top_Å": {"O–H, parting": 1.18, "Si–O, parting": 1.8, "H–O, forming": 1.21, "Si–O, forming": 1.83}, "reaction_energy_with_the_by_product_in_the_gas_eV": {"r²SCAN+rVV10": 0.08, "rev-vdW-DF2": 0.09, "optB88-vdW": 0.02, "HSE06-D3(BJ)": 0.06, "ωB97M-V": 0.04, "spread": "0.07 eV"}, "desorption_barrier_of_the_by_product_eV": {"r²SCAN+rVV10": 0.4, "rev-vdW-DF2": 0.36, "optB88-vdW": 0.4, "HSE06-D3(BJ)": 0.39, "ωB97M-V": 0.37, "spread": "0.04 eV (10%)"}, "vibrations": "calculated", "log10_prefactor_per_second_at_400_C": 11.7}, "other_reactions": [{"equation": "AcOH → OAc* + H*, by O–H scission, opening one of the face's Si–O bonds", "notes_on_the_results": {"doubts": ["At 400 °C its product mostly falls back."]}}], "notes_on_the_results": {"doubts": ["The search for poses also met a reacted state (AcOH → C₂H₄O₂(CH₃)*, with what it took from the face in brackets) at about -1.0 eV in r²SCAN+rVV10, below the bound molecule and every product on the surface that is given. No path to it is given, so the molecule may be held more firmly than these values and rates suggest."]}}}, "inhibitor_layers": {"Mo(110)": {"form": "a layer of C₂H₃O and O from AcOH, held by C–Mo and O–Mo bonds (AcOH → C₂H₃O* + O* + ½ H₂)", "doubts": ["Some of these results are doubtful; see the notes after them."], "molecules_in_the_cell": 6, "molecules_per_nm2": 3.9, "height_Å": 3.7, "bonds_to_the_face_of_its_largest_fragment": {"C–Mo": {"for_each_molecule": 2.8, "mean_Å": 2.27}, "O–Mo": {"for_each_molecule": 2.7, "mean_Å": 2.21}}, "share_of_the_face_hidden_from_above": 0.85, "widest_opening_from_above_Å": 1.7, "widest_opening_with_one_missing_Å": 2.7, "energy_of_adding_the_first_eV": {"r²SCAN+rVV10": -3.98, "rev-vdW-DF2": -3.7, "optB88-vdW": -3.73, "spread": "0.28 eV (7%)"}, "loss_by_heat": {"equation": "C₂H₃O* → CH₃* + CO*", "doubts": ["An acid's layer on a metal may also decompose by C–O or C–H scission, which wasn't searched, and so may go far sooner than this.", "Some of these results are doubtful; see the notes after them."], "vibrations": "calculated and estimated", "notes_on_the_results": {"doubts": ["By r²SCAN+rVV10 at 400 °C its product mostly falls back, so its rate of crossing is an upper limit on its decomposing by this path.", "In C₂H₃O* → CH₃* + CO* nothing was followed to the gas. Its products lie where the path ended, which may be far above their lowest places. So the molecule may decompose nearly as fast as it crosses that top."]}}, "loss_by_H₂": {"equation": "C₂H₃O* + H₂ → C₂H₄O + H*", "doubts": ["Some of these results are doubtful; see the notes after them."], "vibrations": "calculated", "notes_on_the_results": {"doubts": ["The layer is crowded, in that its weakest molecule gains 1.1 eV less than a lone one in r²SCAN+rVV10. Any one molecule's loss can relieve that, so a fast loss may only thin the layer."]}}, "notes_on_the_results": {"doubts": ["A lone molecule's first product reacted further as DFT relaxed it, and the layer is of what it became. In a crowded layer that might not happen."]}}, "SiOCH": {"form": "a layer of C₂H₃O₂ from AcOH, held by O–Si bonds, in place of some of the face's OH (AcOH + OH* → C₂H₃O₂* + H₂O)", "doubts": ["Some of these results are doubtful; see the notes after them."], "molecules_in_the_cell": 1, "molecules_per_nm2": 0.7, "height_Å": 2.2, "bonds_to_the_face": {"O–Si": {"for_each_molecule": 1.0, "mean_Å": 1.66}}, "share_of_the_face_hidden_from_above": 0.12, "widest_opening_from_above_Å": 12.2, "face's_protons_left_in_the_cell": {"O–H": 1}, "energy_of_adding_the_first_eV": {"r²SCAN+rVV10": 0.01, "rev-vdW-DF2": 0.06, "optB88-vdW": -0.03, "HSE06-D3(BJ)": 0.01, "ωB97M-V": -0.04, "spread": "0.10 eV"}, "loss_by_H₂": {"equation": "C₂H₃O₂* + H₂ → AcOH + H*", "vibrations": "calculated"}, "notes_on_the_results": {"doubts": ["The layer that we call full hides 12% of the face, not counting the face's own groups, and has an opening 12.2 Å wide. Molecules in another form might fill that."]}}}, "precursor_on_a_full_layer": {"Mo(110)": {"note": "These take the layer as given, though r²SCAN+rVV10 doesn't show it to stay at 250 or 400 or 550 °C.", "cell": "1.54 nm², with 130 atoms in the slab and its layer, 2×2 k-points and a cutoff of 540 eV", "not_searched": ["No further reaction was searched, since in the learned potential the precursor reacts freely with the face itself."], "whole_molecule": {"held_by": "bonding of its Cl to the face's Mo and bonding of its Mo to an inhibitor's O", "shortest_distances_Å": {"its Mo to an inhibitor's O": 2.19, "its Cl to the face's Mo": 2.52}, "height_of_its_Mo_above_the_undisturbed_layer's_highest_heavy_atom_Å": 0.3, "bader_charge_of_the_bound_molecule_e": -0.99, "binding_energy_eV": {"r²SCAN+rVV10": -2.48, "rev-vdW-DF2": -1.78, "optB88-vdW": -2.01, "spread": "0.70 eV (28%)"}, "vibrations": "estimated", "desorption": {"log10_prefactor_per_second_at_400_C": 18.1, "log10_rate_constant_per_second": {"r²SCAN+rVV10": [-4.6, 0.5, 3.7], "rev-vdW-DF2": [2.2, 5.8, 8.0], "optB88-vdW": [0.0, 4.1, 6.6], "spread": [6.8, 5.3, 4.3]}}}, "fastest_reaction_by_r²SCAN+rVV10_at_400_C": {"equation": "MoCl₅ → its products* (Mo–Cl parted)", "doubts": ["Some of these results are doubtful; see the notes after them."], "sort": "the reaction of a pose as DFT relaxed it", "reaction_energy_eV": {"r²SCAN+rVV10": -2.92, "rev-vdW-DF2": -2.15, "optB88-vdW": -2.39, "spread": "0.77 eV (26%)"}, "vibrations": "estimated", "notes_on_the_results": {"doubts": ["No barrier was found on the path to its product, so its rate is an upper limit.", "That nothing hinders its way from the gas is the learned potential's finding alone."]}}}, "SiOCH": {"cell": "1.45 nm², with 114 atoms in the slab and its layer, 1×1 k-points and a cutoff of 540 eV", "whole_molecule": {"held_by": "no bond or hydrogen bond, going by distances", "shortest_distances_Å": {"its Cl to the face's O": 3.0}, "height_of_its_Mo_above_the_undisturbed_layer's_highest_heavy_atom_Å": 1.1, "bader_charge_of_the_bound_molecule_e": -0.01, "binding_energy_eV": {"r²SCAN+rVV10": -0.5, "rev-vdW-DF2": -0.45, "optB88-vdW": -0.65, "HSE06-D3(BJ)": -0.66, "spread": "0.21 eV (42%)"}, "vibrations": "estimated", "desorption": {"log10_rate_constant_per_second": {"r²SCAN+rVV10": ["at once", "at once", "at once"], "rev-vdW-DF2": ["at once", "at once", "at once"], "optB88-vdW": [11.6, 12.8, "at once"], "HSE06-D3(BJ)": [11.6, 12.7, "at once"]}}}, "other_reactions": [{"equation": "O–H* + MoCl₅ → O–MoCl₄* + HCl", "r²SCAN+rVV10": {"reaction_energy_with_the_by_product_in_the_gas_eV": 0.17}}]}}, "precursor_on_a_layer_with_one_molecule_missing": {"Mo(110)": {"note": "These take the layer as given, though r²SCAN+rVV10 doesn't show it to stay at 250 or 400 or 550 °C.", "cell": "1.54 nm², with 123 atoms in the slab and its layer, 2×2 k-points and a cutoff of 540 eV", "not_searched": ["No further reaction was searched, since in the learned potential the precursor reacts freely with the face itself."], "whole_molecule": {"held_by": "bonding of its Mo to an inhibitor's O, bonding of its Cl to the face's Mo and bonding of its Mo to the face's Mo", "shortest_distances_Å": {"its Cl to the face's Mo": 2.54, "its Mo to an inhibitor's O": 2.09}, "height_of_its_Mo_above_the_undisturbed_layer's_highest_heavy_atom_Å": 0.0, "bader_charge_of_the_bound_molecule_e": -1.25, "binding_energy_eV": {"r²SCAN+rVV10": -4.06, "rev-vdW-DF2": -3.1, "optB88-vdW": -3.27, "spread": "0.96 eV (24%)"}, "vibrations": "estimated", "desorption": {"log10_prefactor_per_second_at_400_C": 18.1, "log10_rate_constant_per_second": {"r²SCAN+rVV10": [-19.8, -11.3, -6.0], "rev-vdW-DF2": [-10.5, -4.1, -0.1], "optB88-vdW": [-12.2, -5.4, -1.1], "spread": [9.3, 7.2, 5.9]}}}, "fastest_reaction_by_r²SCAN+rVV10_at_400_C": {"equation": "MoCl₅ → MoCl₄* + Cl*", "doubts": ["Some of these results are doubtful; see the notes after them."], "sort": "scission of its Mo–Cl bond", "reaction_energy_eV": {"r²SCAN+rVV10": -4.58, "rev-vdW-DF2": -4.15, "optB88-vdW": -4.13, "spread": "0.45 eV (10%)"}, "vibrations": "from the clean face and estimated", "notes_on_the_results": {"doubts": ["No barrier was found on the path to its product, so its rate is an upper limit.", "That nothing hinders its way from the gas is the learned potential's finding alone.", "The search moved inhibitors by up to 1.6 Å across the face, and the energies include that. No barrier to those moves was calculated, so the layer may block more than this shows."]}}, "other_reactions": [{"equation": "MoCl₅ → its products* (Mo–Cl parted)", "doubts": ["Some of these results are doubtful; see the notes after them."], "r²SCAN+rVV10": {"reaction_energy_eV": -3.68}, "notes_on_the_results": {"doubts": ["No barrier was found.", "At 400 °C its product mostly falls back.", "That nothing hinders its way from the gas is the learned potential's finding alone."]}}]}, "SiOCH": "The cell holds one molecule, so this is the clean surface."}}